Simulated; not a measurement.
{"formula": "La2WO6", "space_group": "Pmn2_1", "property": "point defect", "of": {"defect": "W on La's site", "site": ["La", "4b", 0.1598, 0.0059, 0.5065]}, "method": {"name": "r²SCAN supercell at one k-point, searched from several starting structures in PBEsol, relaxed in VASP, given its energies by single points in our DFT code, corrected for its size, and set against HSE06's band edges", "program": "VASP 6.6.1 for the supercells' structures, with our DFT code for their energies, our DFT code for the band edges and the permittivity, our DFT code for the search for higher spins, and pydefect 0.10.1 for the correction", "known_error": "This sort of defect wasn't checked systematically, but donors' levels deeper than 0.1 eV were 0.4 eV from measured ones on average, and anion vacancies' 0.6 eV; formation energies were 0.5 eV off for Schottky and Frenkel pairs, nearly all in halides, and a like calculation of neutral oxygen vacancies was 0.8 eV off. All those tests but the oxygen vacancies' had VASP's energies for the supercells, and not our DFT code's. For those energies the cells weren't relaxed again in our DFT code, which would usually change the energies only slightly. A capture's relaxation and emission peak are more sensitive to that."}, "notes": ["Where W has a partly filled d or f shell, its levels are less sure, since r²SCAN misplaces such a shell.", "The remaining notes are on the crystal's structure and ground state.", "A real form can lie above another if it is made at high pressure or temperature. DFT can also misrank two forms, as r²SCAN puts rutile above anatase, and hcp Co above bcc.", "In a wide-gap oxide of Ti, V, Nb, Ta, Mo or W, the gap in r²SCAN is typically 0 to 15% below the measured edge of absorption, by our tests."], "caution": "Some of these results are doubtful; see the notes after them.", "values": {"host_band_gap_eV": 4.34, "stable_charges": [3, 2, 1, 0], "further_charges_may_be_stable": true, "transition_levels": [{"charges": "+3/+2", "above_valence_band_eV": 3.31, "below_conduction_band_eV": 1.03}, {"charges": "+2/+1", "above_valence_band_eV": 3.7, "below_conduction_band_eV": 0.64}, {"charges": "+1/0", "above_valence_band_eV": null, "below_conduction_band_eV": null}], "formation_energy_with_fermi_level_at_valence_band_top_eV": {"+3": -7.85, "+2": -4.54, "+1": -0.84, "0": null}, "formation_energy_with_fermi_level_in_mid_gap_eV": -1.34, "growth_for_these_energies": {"favours_the_defect": "most", "chemical_potentials_from_elements_at_0_K_eV": {"W": 0.0, "La": -4.63}, "in_equilibrium_with": ["elemental W", "solid La₂W₂O₉ (structure by analogy)"]}, "opposite_growth": {"chemical_potentials_from_elements_at_0_K_eV": {"W": -7.52, "La": -7.64}, "in_equilibrium_with": ["O₂ gas at 1000 K and 1 bar", "solid La₆WO₁₂ from the Materials Project"], "adds_to_formation_energy_eV": 4.51}, "unpaired_electrons": {"+3": 0, "+2": 1, "+1": null}, "capture_of_a_carrier": {"charge_before": 2, "captures": "hole", "zero_phonon_line_eV": 3.3, "relaxation_energy_eV": 1.13, "mean_phonon_energy_meV": 60, "huang_rhys_factor": null, "classical_barrier_to_nonradiative_capture_eV": 1.05, "emission_peak_if_radiative_eV": 2.17, "emission_width_at_300_K_eV": 0.68}}, "structure": {"cell": {"a": 16.578, "b": 8.89, "c": 5.529}, "sites": [["La", "2a", 0, 0.0371, 0], ["La", "2a", 0, 0.7106, 0.4158], ["La", "4b", 0.1598, 0.0059, 0.5065], ["La", "4b", 0.1811, 0.3411, 0.0371], ["W", "2a", 0, 0.2492, 0.5205], ["W", "4b", 0.1682, 0.7299, 0.989], ["O", "2a", 0, 0.0077, 0.5414], ["O", "2a", 0, 0.4482, 0.5373], ["O", "4b", 0.0794, 0.2117, 0.2743], ["O", "4b", 0.0837, 0.2139, 0.7565], ["O", "4b", 0.0957, 0.874, 0.17], ["O", "4b", 0.0996, 0.7709, 0.7283], ["O", "4b", 0.1108, 0.5828, 0.1494], ["O", "4b", 0.2296, 0.572, 0.8593], ["O", "4b", 0.2416, 0.798, 0.231], ["O", "4b", 0.2449, 0.8608, 0.7701]], "relaxed_in": "r²SCAN", "starting_structure": "a measured one from the Crystallography Open Database"}, "ground_state": {"method": "r²SCAN", "program": "our DFT code", "energy_above_hull_meV_per_atom": 7, "magnetic_order": "none"}, "notes_on_the_results": {"notes": ["Charges from +3 to +1 were calculated, in a supercell of 108 atoms whose images lie 10.5 Å apart. There, at one mean-value k-point, away from Γ, VASP relaxed eleven defect structures with PBEsol, and then, with r²SCAN, the best at each charge that the defect held. A relaxation stops, often at its first step in the second functional, once it is predicted to gain under 4 meV more in the first or 8 meV in the second, and that gain is counted. One that runs out of steps may have up to 50 meV left. The size correction (after Kumagai and Oba) uses a static permittivity of 18 to 25 by axis. Of three sites it is on the one that is lowest at a charge of +3, by 0.09 and 1.99 eV in PBEsol. Its other charges were started only there, and on another site its levels may differ. Of the four sites that La has, only three were calculated.", "Aligned by the mean electrostatic potential, HSE06's valence-band top lies 0.70 eV below r²SCAN's, and its conduction-band bottom 0.43 eV above r²SCAN's, whose gap is 3.21 eV with the supercell's settings. These values leave out spin–orbit coupling, which narrows the ground state's gap by 0.04 eV. Unless it is said below, a deep level stays put while those edges move, so its depth changes by that edge's shift.", "The formation energies and levels are from single points in our DFT code with r²SCAN, at the same k-point, on the structures that VASP relaxed: the perfect cell's and the defect's at charges of +3, +2 and +1. The elements' energies are our DFT code's too, as the chemical potentials are. The structures, the spins, the orbitals that decide which states count, the band masses and the relaxation that follows a capture are VASP's. So are r²SCAN's own gap and band edges above, and the energy by which the perfect crystal traps a carrier, which therefore compares only roughly with the energies here.", "The level (+1/0) isn't given: a further electron may well be held like the one before it, but this method can't show how deeply. It isn't known whether the defect can turn negative.", "At a charge of +3, it has 6 O at 1.78 to 2.18 Å, where La had 9 O at 2.37 to 2.75 Å (of which 3 O are now 3.18 to 3.34 Å away), and lies 0.4 Å off the site, and one O atom has moved 1.1 Å towards the defect's site. At a charge of +2, with one unpaired electron and 69% of the atoms' spin on one W, it has 6 O at 1.78 to 2.23 Å, where La had 9 O at 2.37 to 2.75 Å (of which 3 O are now 3.14 to 3.38 Å away), and lies 0.4 Å off the site, and one O atom has moved 1.0 Å towards the defect's site. At a charge of +1, with two unpaired electrons and 79% of the atoms' spin on two W, it has 6 O at 1.80 to 2.20 Å, where La had 9 O at 2.37 to 2.75 Å (of which 3 O are now 3.14 to 3.38 Å away), and lies 0.4 Å off the site, and one O atom has moved 1.0 Å towards the defect's site.", "Where a closed shell's last filled and first empty orbitals lay close in energy and were at least partly localised, our DFT code relaxed it in r²SCAN both without spin and as a triplet. For the charge of +1, where they lay 0.58 eV apart, the triplet was then relaxed in VASP too, and there it lies 0.06 eV lower than the closed shell, and so takes its place. So the spin at +1 is unsure in r²SCAN. No state with opposed spins and no net moment was sought.", "At a charge of +2 the defect can capture a hole from the valence-band top, which frees 3.30 eV. The atoms then move, by 5.3 amu^½ Å in mass-weighted distance, and give 1.13 eV to phonons, so the emission peaks at 2.17 eV. Of that relaxation, 0.29 eV is the correction for the cell's size, mostly for the ions' polarisation beyond it. The motion and its forces are only those within the cell. By the forces that set off that motion, the phonons' mean energy is 60 meV, and so the Huang–Rhys factor is 19. That makes the band 0.61 eV wide at half its height in the cold, and 0.68 eV at 300 K. The two states' parabolas cross 1.0 eV up, which is the classical barrier to capture without light. Any error in HSE06's gap passes into these energies. Stiff modes rule the phonons' mean energy, and far softer ones the atoms' motion, so that Huang–Rhys factor can't be trusted. The hole is taken from its band's edge, though by this method it first traps itself in this crystal, by 0.93 eV, which would lower the zero-phonon line by as much. In our tests in GaN, this method's emission peaks were 0.15 to 0.9 eV too low.", "These numbers aren't settled, and are only for information. With the Fermi level at the valence-band top, the formation energy came out at 3.45 eV or less at a charge of 0. A bound isn't a run's energy, but that of the next charge with a weakly bound carrier added.", "O₂ is taken as no richer than at 1000 K and 1 bar, and all else is at 0 K. With the Fermi level less than 2.62 eV above the valence-band top its energy is below zero, so it would form until it had pushed the Fermi level back.", "Each charge's spin was chosen in PBEsol, unless a triplet was run as above, and at a k-point that splits degenerate levels, so a higher one may be the true one. Places off the site weren't searched at a charge of +3, and so small an ion may lie lower at one. Only the nearest neighbours are listed, so longer bonds may be left out. In such a compound of W, HSE06's gap may be too wide as well as too narrow, and the levels' depths err with it. The edges' error also passes into the formation energies of charged states, and of those with a shallow or localised carrier.", "The remaining notes are on the crystal's structure and ground state.", "The crystal lies 7 meV per atom above another structure of this formula, one from the Materials Project in space group P2_12_12_1."]}, "run_times": {"this_property": ["Our DFT code, r²SCAN single point, 5 runs: from 43 s (54 atoms, 12 k-points) to 3.4 min (108 atoms, 1 k-point, spin-polarised, charged cell) on 4 vCPUs, summing to 7.7 min.", "Our DFT code, HSE06 single point with band energies (54 atoms, 8 k-points, bands at 2 k-points): 6.3 min on 32 vCPUs (AMD EPYC).", "Our DFT code, r²SCAN single point with band energies (54 atoms, 30 k-points, bands at 4 k-points): 30 s on 16 vCPUs (AMD EPYC).", "Our DFT code, r²SCAN DFPT Γ-point phonons, permittivity and Born charges with their ground state (54 atoms, 12 k-points, further k-points of its own for the field's response): 8.0 min on 16 vCPUs (AMD EPYC).", "pydefect, finite-size charge corrections, 18 runs: 2 to 3 s each on 4 vCPUs, summing to 40 s.", "Our DFT code, r²SCAN relaxation of a supercell's atoms, to compare its spins (108 atoms, 1 k-point, 3 steps): 6.3 min on 4 vCPUs (Intel Xeon).", "Our DFT code, r²SCAN relaxation of a supercell's atoms, to compare its spins (108 atoms, 1 k-point, spin-polarised, 5 steps): 8.8 min on 16 vCPUs (Intel Xeon).", "Its runs, timed or not, include those on the perfect crystal, and any on an element, but not those behind its hull of competing phases."]}}